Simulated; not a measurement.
{"formula": "Ti5Pd6Zn", "space_group": "Immm", "property": "magnetic ground state among collinear orders", "method": {"name": "r²SCAN", "program": "dft", "known_error": "On metals with no moment on V to Ni or in an f shell in our tests, it told rightly whether a magnet has a net moment or is an antiferromagnet in 4 of 7, gave moments to 7 of 18 that have no magnetic order, and made weak magnets' moments several times too large. Its competing phases and elements may have used any of our builds. Put on one zero, their energies agreed within 0.13 meV per atom in nine of ten, but about one magnetic run in fifty ended in another state."}, "notes": ["The moments are spins alone, and a site's is that within a sphere whose radius is about 0.4 of its atom's shortest bond.", "A label such as Ti1 counts that element's sites, in the structure's order.", "r²SCAN can give a metal moments that are too large, or that the real one lacks, and can choose the wrong order."], "caution": "Some of these results are doubtful; see the notes after them.", "structure": {"cell": {"a": 4.037, "b": 7.462, "c": 12.097}, "sites": [["Ti", "2a", 0, 0, 0], ["Ti", "4i", 0, 0, 0.326], ["Ti", "4j", 0.5, 0, 0.1582], ["Pd", "4h", 0, 0.2333, 0.5], ["Pd", "8l", 0, 0.2571, 0.1671], ["Zn", "2d", 0.5, 0, 0.5]], "relaxed_in": "r²SCAN", "starting_structure": "a calculated one from the Alexandria database"}, "values": {"magnetic_order": "antiferromagnetic", "kind_of_order_is_decided_in_this_method": false, "net_moment_μB_per_formula_unit": 0.0, "site_moments_μB": {"Ti1": [0.57, -0.57], "Ti2": [0.47, -0.47], "Ti3": [0.8, -0.8]}, "list_of_orders": [{"order": "the ground state's order (spins opposed in none of the Ti1–Ti3 pairs at 2.78 Å, all of the Ti2–Ti3 pairs at 3.75 Å, none of the Ti3–Ti3 pairs at 3.83 Å and none at 4.02 Å)", "energy_meV_per_magnetic_atom": -1.9}, {"order": "parallel spins", "energy_meV_per_magnetic_atom": 0}, {"order": "spins opposed in none of the Ti1–Ti3 pairs at 2.78 Å, half of the Ti2–Ti3 pairs at 3.75 Å, none of the Ti3–Ti3 pairs at 3.83 Å and none at 4.02 Å", "energy_meV_per_magnetic_atom": 2.0}, {"order": "spins opposed in all of the Ti1–Ti3 pairs at 2.78 Å, all of the Ti2–Ti3 pairs at 3.75 Å, none of the Ti3–Ti3 pairs at 3.83 Å and none at 4.02 Å", "energy_meV_per_magnetic_atom": 23}]}, "ground_state": {"method": "r²SCAN", "program": "dft", "energy_above_hull_meV_per_atom": 28}, "notes_on_the_results": {"notes": ["By their coarse meshes of k-points, the list's energies can be several meV off.", "The magnetic order is undecided, since the lowest states are too close to rank with confidence. One of them has a net moment of 4.0 μB per formula unit, and the values are for another. Spins are parallel out to 2.86 Å, and opposed in all of the Ti2–Ti3 pairs at 3.74 Å and in none of the Ti3–Ti3 pairs at 3.83 Å. The spins form alternating (010) layers, 3.7 Å apart.", "This is the lowest state found from 27 collinear starts. The list's distances and energies, per Ti, are from rougher runs with fewer k-points, on the structure relaxed from parallel spins. With the two compared states relaxed and with the full k-points, this state lies 1.8 meV per Ti below parallel spins. The list leaves out further states, from +6.1 up."]}}